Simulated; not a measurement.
{"formula": "CeYGa3", "space_group": "Cmcm", "property": "electric field gradients and quadrupole couplings", "method": {"name": "r²SCAN", "program": "dft", "known_error": "In our tests on 74 crystals, none a known magnet or with a U, 83 quadrupole couplings lay typically 10% from the measured ones, but small ones can be far off, and in four salts with nearly degenerate d orbitals Fe's Mössbauer splittings were mostly 1.6 to 3 times too large."}, "notes": ["The gradients are for atoms at rest. Vzz is the tensor's principal value of largest size. A coupling is the size of eQVzz/h, for the isotope's tabulated quadrupole moment Q (Stone, IAEA, INDC(NDS)-0833, 2021). A site's number counts its element's sites in the structure's order.", "Spin–orbit coupling is left out, which can move the gradients at and beside Ce. In our tests it moved some heavy elements' by next to nothing, and Bi's in Bi₂Se₃ by over half.", "The gradients are those of the magnetic state, whose order, uneven filling of the orbitals or slight distortion can give a site a gradient or an asymmetry that the structure's symmetry forbids. Where it makes a site's atoms differ, the largest is given. An NQR line leaves out the hyperfine field of that order, which would split it.", "The remaining notes are on the crystal's structure and ground state.", "r²SCAN leaves the 4f electron of trivalent Ce at the Fermi level, which can make an insulator a metal. A partly filled 4f shell has several states in r²SCAN, and a calculation can end in one that is up to 0.1 eV per atom above the lowest.", "r²SCAN can give a metal moments that are too large, or that the real one lacks, and can choose the wrong order."], "caution": "Some of these results are doubtful; see the notes after them.", "values": {"sites": {"Ce": {"Vzz_1e21_V_per_m2": null}, "Y": {"Vzz_1e21_V_per_m2": 1.93, "asymmetry": 0.69}, "Ga1": {"Vzz_1e21_V_per_m2": -3.15, "asymmetry": 0.29, "Vzz_axis": "along a", "isotope": "69Ga", "quadrupole_coupling_size_MHz": 13.0, "highest_NQR_line_MHz": 6.59}, "Ga2": {"Vzz_1e21_V_per_m2": 1.11, "asymmetry": 0.7, "Vzz_axis": "along a", "isotope": "69Ga", "quadrupole_coupling_size_MHz": 4.59, "highest_NQR_line_MHz": 2.48}, "Ga3": {"Vzz_1e21_V_per_m2": 1.91, "asymmetry": 0.7, "Vzz_axis": "along c", "isotope": "69Ga", "quadrupole_coupling_size_MHz": 7.88, "highest_NQR_line_MHz": 4.25}}}, "structure": {"cell": {"a": 4.363, "b": 25.652, "c": 4.169}, "sites": [["Ce", "4c", 0, 0.074, 0.25], ["Y", "4c", 0, 0.7968, 0.25], ["Ga", "4c", 0, 0.3792, 0.25], ["Ga", "4c", 0, 0.4756, 0.25], ["Ga", "4c", 0, 0.6774, 0.25]], "relaxed_in": "r²SCAN", "starting_structure": "a calculated one from the Open Quantum Materials Database"}, "ground_state": {"method": "r²SCAN", "program": "dft", "energy_above_hull_meV_per_atom": 0, "magnetic_order": "antiferromagnetic", "kind_of_order_is_decided_in_this_method": false}, "notes_on_the_results": {"notes": ["In 10²¹ V/m², Vzz comes out as −3.81 (asymmetry 0.83) at Ce. That isn't given as a value, since the f shell may be partly filled, and this calculation can't be relied on for which of its orbitals are filled.", "By Löwdin's projections, Ga1's p orbital along the axis of Vzz holds 0.91 electrons, and the two across it 0.75 each on average; Ga2's p orbital along the axis of Vzz holds 0.83 electrons, and the two across it 0.76 each on average; Ga3's p orbital along the axis of Vzz holds 0.76 electrons, and the two across it 0.91 each on average. These counts move charge from anions to cations, so they compare only between sites with like neighbours, and to about 0.03 electron. In our tests an imbalance of under 0.2 electron followed the gradient poorly.", "At Y, a coarser mesh of k-points may change the gradient by up to a quarter, or by 0.04 × 10²¹ V/m² where it is small.", "Where the asymmetry is near 1, Vzz's sign and axis say little.", "The remaining notes are on the crystal's structure and ground state.", "The magnetic order is undecided, since the states that were compared may fill their orbitals differently."]}, "run_times": {"this_property": ["r²SCAN single point with electric field gradients, 2 runs (20 atoms, spin-polarised): 2.5 min (192 k-points) and 20 min (440 k-points) on 16 vCPUs (Intel Xeon).", "r²SCAN single point (20 atoms, 192 k-points, spin-polarised): 9.6 min on 16 vCPUs (Intel Xeon).", "Together these used 8.7 vCPU-hours."]}}